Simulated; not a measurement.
{"reaction": "Zr(NMe2)3(O2CH) → Zr(NMe2)3 + O2CH", "what": "Loss of O2CH from tris(dimethylamido)(formato)zirconium as a radical, in the gas", "ligands": {"NMe2": "dimethylamido", "O2CH": "formato"}, "about": "Each species is calculated as one uncharged molecule in vacuum, in its lowest form found, whatever its form in a real solid, liquid or vapour. Molecules are chosen to fill series, and some have never been made.", "series": ["Loss of O2CH from M(NMe2)3(O2CH) as a radical, in the gas", "Loss of X from Zr(NMe2)3X as a radical, in the gas"], "method": {"program": "The DFT code, in Gaussian basis sets, with all electrons and scalar relativity (X2C).", "structures": "Shapes, conformers and spins were searched with the learned potential OrbMol-v2. The lowest few of each spin were then relaxed in PBE0-D3(BJ), which also gave the harmonic vibrations. That used x2c-TZVPPall on C and H, and the energies' basis on other atoms.", "energies": "Single points on those structures, each with a search for lower electronic states, in x2c-TZVPPall (quadruple zeta from K on) with added diffuse functions, and with no counterpoise correction. Open shells are unrestricted, and so is a singlet where that lowers it. Each species has the spin that is lowest in ωB97M-V, which is the main method. ωB97M(2) is a double hybrid. Its second-order term can fail badly for a partly filled d shell, above all in the first row.", "CCSD(T)": "On restricted Hartree–Fock orbitals, in x2c-TZVPPall, plus MP2's change on going to x2c-QZVPPall with added diffuse functions. Hf to Hg instead have cc-pwCVTZ-PP and cc-pwCVQZ-PP, with core potentials. The valence is correlated, with any shells just under it, and the rest is frozen. It isn't extrapolated to a complete basis. Where CCSD(T)'s reference wasn't Hartree–Fock's lowest determinant, both runs of MP2 kept that reference, by maximum overlap. ", "thermal_terms": "An ideal gas at 1 bar, of rigid rotors with PBE0-D3(BJ)'s unscaled harmonic vibrations. The entropy of modes under about 100 cm⁻¹ is damped by Grimme's formula. Only one conformer counts, so entropies and free energies of floppy molecules are rough. All the methods share these terms, and the spin–orbit shift.", "charges_and_bond_orders": "Intrinsic charges and spin populations come from the DFT code's own form of intrinsic atomic orbitals, and bond orders are Wiberg–Mayer indices in similar orbitals.", "spin_orbit_coupling": "Its shift is that of self-consistent two-component PBE0, in a triple-zeta basis with spin–orbit core potentials on heavy atoms. A light degenerate radical has its first-order lowering instead, and a free F, Cl or Br atom has its hydride's shift plus that lowering (an atom's from the DFT code's built-in PBE atom)."}, "check_against_measurements": "This reaction counts as unchecked, as the check had too few cases like it. On 30 measured transition metals' bond enthalpies (nearly all to F, Cl or methyl, and none of them to Zr or Hf), ωB97M-V is off by a mean of 18 kJ/mol (4.8%), and passes the marks that were set beforehand.", "check_of_the_search": "Of 139 random reactions that were searched again, with 2.5 times the effort and other random starts, 0 of 263 species and 2 of 32 saddles came out over 4 kJ/mol lower. The largest fall in a barrier was 41 kJ/mol (13%). The reaction enthalpies moved by a mean of 0.1 kJ/mol (0.04%). That leaves out 1 whose repeat hadn't ended.", "doubts": ["Some of these results are doubtful; see the notes after them."], "products_less_reactants": {"enthalpy_at_298_K_kJ_per_mol": {"ωB97M-V": 558.0, "PBE0-D3(BJ)": 519.8, "r²SCAN-D4": 504.5, "ωB97M(2)": 555.0, "CCSD(T)": 558.3}, "agreement": "The 5 values agree on its sign. They span 54 kJ/mol, or 10% of ωB97M-V's.", "its_parts_kJ_per_mol": {"ωB97M-V electronic energy": 576.5, "spin–orbit shift": -0.1, "PBE0-D3(BJ) zero-point energy": -20.0, "heating to 298 K": 1.6}, "PBE0-D3(BJ)_entropy_at_298_K_J_per_mol_K": 174, "ωB97M-V_Gibbs_energy_at_1_bar_kJ_per_mol": {"298 K": 506, "500 K": 469, "700 K": 432}, "D3(BJ)_dispersion's_part_of_PBE0's_value_kJ_per_mol": 15.1}, "the_broken_bond_in_PBE0-D3(BJ)": {"ligand": "O2CH", "binds": "by 2 of its 2 possible donor atoms", "distances_Å": {"Zr–O": [2.275, 2.334]}, "sum_of_those_bonds'_orders": 0.64, "ligand's_intrinsic_charge_e": -0.58, "ligand's_Bader_charge_e": -0.79, "electronic_energy_to_part_the_unrelaxed_fragments_kJ_per_mol": 584, "their_relaxation_afterwards_kJ_per_mol": {"the rest": -29, "the ligand": -16}}, "ceilings_on_the_rate": {"method": "A rough ceiling, as no path was searched: the equilibrium constant, times the rate at which the two products would rejoin if every collision of hard spheres 5 Å across did so, and at most kT/h. A barrier to rejoining, a change of spin or the need to line up makes the real rate lower, perhaps by powers of ten. It's the forward rate alone, in the high-pressure limit, so a small molecule at a reactor's pressure can be far slower, and a surface far faster. The rates aren't checked against measurements, and an error of 10 kJ/mol changes one 8-fold at 300 °C. The methods share their entropies, whose error can be tenfold too, and isn't in the spread.", "200 °C": {"log10_of_the_rate_per_s": {"ωB97M-V": -42.5, "PBE0-D3(BJ)": -38.3, "r²SCAN-D4": -36.6, "ωB97M(2)": -42.2, "CCSD(T)": -42.6}, "spread_across_methods_in_powers_of_ten": 5.9, "in_ωB97M-V": {"set_by": "the products' parting", "ΔH_kJ_per_mol": 557, "log10_of_the_prefactor_of_exp(−ΔH/RT)_per_s": 19.0}}, "300 °C": {"log10_of_the_rate_per_s": {"ωB97M-V": -31.8, "PBE0-D3(BJ)": -28.3, "r²SCAN-D4": -26.9, "ωB97M(2)": -31.5, "CCSD(T)": -31.8}, "spread_across_methods_in_powers_of_ten": 4.9, "in_ωB97M-V": {"set_by": "the products' parting", "ΔH_kJ_per_mol": 556, "log10_of_the_prefactor_of_exp(−ΔH/RT)_per_s": 18.9}}, "400 °C": {"log10_of_the_rate_per_s": {"ωB97M-V": -24.2, "PBE0-D3(BJ)": -21.2, "r²SCAN-D4": -20.0, "ωB97M(2)": -24.0, "CCSD(T)": -24.2}, "spread_across_methods_in_powers_of_ten": 4.2, "in_ωB97M-V": {"set_by": "the products' parting", "ΔH_kJ_per_mol": 555, "log10_of_the_prefactor_of_exp(−ΔH/RT)_per_s": 18.9}}}, "species": [{"species": "Zr(NMe2)3(O2CH)", "name": "tris(dimethylamido)(formato)zirconium", "formula": "C7H19N3O2Zr", "spin": "singlet", "starts_relaxed": {"by the learned potential": 32, "by DFT, until clearly higher": 2}, "in_PBE0-D3(BJ)": {"bonds_to_the_centre": [{"ligand": "NMe2", "count": 2, "distances_Å": {"Zr–N": 2.027}, "bond_order": 1.03, "relaxed_force_constant_N_per_m": 282, "ligand's_intrinsic_charge_e": -0.28}, {"ligand": "NMe2", "count": 1, "distances_Å": {"Zr–N": 2.039}, "bond_order": 1.0, "relaxed_force_constant_N_per_m": 283, "ligand's_intrinsic_charge_e": -0.3}, {"ligand": "O2CH", "count": 1, "binds": "by 2 of its 2 possible donor atoms", "distances_Å": {"Zr–O": [2.275, 2.334]}, "sum_of_those_bonds'_orders": 0.64, "ligand's_intrinsic_charge_e": -0.58}], "angles_degrees": {"N–Zr–N": [102, 103, 110], "N–Zr–O": [90, 96, 98, 118, 127, 146], "O–Zr–O": [57]}, "centre's_charge_e": {"intrinsic": 1.44, "Bader": 2.44}, "dipole_moment_D": 0.72, "highest_filled_level_eV": -6.07, "orbital_gap_eV": 5.65, "zero_point_energy_kJ_per_mol": 702.9, "entropy_at_298_K_J_per_mol_K": 599, "strongest_harmonic_infrared_bands_[cm⁻¹,km/mol]": [[983, 362], [1426, 147], [1629, 276], [2973, 534], [3007, 167]], "atoms_Å": "Zr 0.000 0.000 0.000; C 3.034 0.799 -0.332; N 1.852 0.668 0.480; C 2.069 1.106 1.840; H 2.834 0.472 -1.353; H 3.377 1.843 -0.373; H 3.867 0.201 0.064; H 2.859 0.524 2.335; H 1.161 0.993 2.441; H 2.366 2.164 1.879; C -2.675 1.082 -0.113; N -1.323 1.523 0.126; C -1.228 2.911 0.482; H -2.700 0.014 -0.377; H -3.142 1.618 -0.951; H -3.316 1.209 0.769; H -1.805 3.138 1.390; H -0.188 3.186 0.665; H -1.611 3.560 -0.318; C -0.477 0.442 -3.083; N 0.137 -0.301 -2.012; C 0.855 -1.452 -2.504; H -1.182 -0.177 -3.657; H 0.275 0.815 -3.794; H -1.019 1.303 -2.690; H 1.301 -2.021 -1.683; H 0.198 -2.141 -3.054; H 1.667 -1.158 -3.184; O -0.433 -2.215 0.290; C -0.622 -2.068 1.528; O -0.537 -0.941 2.067; H -0.869 -2.949 2.139"}}, {"species": "Zr(NMe2)3", "name": "tris(dimethylamido)zirconium", "formula": "C6H18N3Zr", "spin": "doublet", "⟨S²⟩_in_ωB97M-V": 0.752, "starts_relaxed": {"by the learned potential": 32, "by DFT, until clearly higher": 1}, "in_PBE0-D3(BJ)": {"bonds_to_the_centre": [{"ligand": "NMe2", "count": 3, "distances_Å": {"Zr–N": 2.038}, "bond_order": 1.01, "relaxed_force_constant_N_per_m": 280, "ligand's_intrinsic_charge_e": -0.32}], "angles_degrees": {"N–Zr–N": [120]}, "centre's_charge_e": {"intrinsic": 0.97, "Bader": 1.82}, "centre's_intrinsic_spin_population": 1.06, "dipole_moment_D": 0.15, "highest_filled_level_eV": -3.89, "orbital_gap_eV": 3.01, "zero_point_energy_kJ_per_mol": 639.4, "entropy_at_298_K_J_per_mol_K": 526, "strongest_harmonic_infrared_bands_[cm⁻¹,km/mol]": [[549, 135], [982, 383], [1288, 153], [2968, 727], [3006, 228]], "atoms_Å": "Zr 0.000 0.000 0.000; C 1.768 2.464 -0.883; N 0.737 1.900 -0.054; C 0.171 2.877 0.843; H 2.158 1.722 -1.584; H 1.389 3.305 -1.481; H 2.613 2.841 -0.289; H 0.935 3.313 1.503; H -0.584 2.424 1.495; H -0.311 3.705 0.303; C -2.217 -1.719 1.071; N -1.838 -0.353 0.808; C -2.877 0.574 1.168; H -1.401 -2.409 0.830; H -3.095 -2.025 0.484; H -2.457 -1.877 2.132; H -3.108 0.536 2.243; H -2.591 1.600 0.924; H -3.810 0.362 0.627; C 2.380 -1.300 -1.291; N 0.989 -1.499 -0.965; C 0.509 -2.780 -1.409; H 2.557 -1.315 -2.376; H 3.017 -2.074 -0.840; H 2.740 -0.338 -0.911; H -0.555 -2.899 -1.192; H 0.632 -2.901 -2.495; H 1.046 -3.610 -0.926"}}, {"species": "O2CH", "name": "the neutral radical of the formato ligand", "formula": "CHO2", "smiles": "[O]C=O", "spin": "doublet", "⟨S²⟩_in_ωB97M-V": 0.756}], "notes_on_the_results": {"doubts": ["CCSD(T) is unsure for O2CH, whose T1 diagnostic is 0.050.", "The DFT code warned of O2CH in CCSD(T) (other roots, reference not lowest), so that method's value is less sure."]}, "run_times": ["search over shapes, conformers and spins, with the learned potential OrbMol-v2, 3 runs (4 to 32 atoms): 10 to 298 s each on 4 vCPUs (AMD EPYC).", "PBE0-D3(BJ) relaxations and vibrations, in the DFT code, 2 runs (28 to 32 atoms): 262 to 807 s each on 16 vCPUs (AMD EPYC).", "single points in four functionals, with PBE0's charges and bond orders, in the DFT code, 2 runs (28 to 32 atoms): 202 to 236 s each on 16 vCPUs (AMD EPYC).", "PBE0-D3(BJ) relaxations and vibrations, in the DFT code (4 atoms): 54 s on 4 vCPUs (AMD EPYC).", "single points in four functionals, with PBE0's charges and bond orders, in the DFT code (4 atoms): 21 s on 4 vCPUs (AMD EPYC).", "PBE0 single points without and with spin–orbit coupling, in the DFT code (32 atoms): 34 s on 16 vCPUs (AMD EPYC).", "CCSD(T) in a triple-zeta basis, and MP2 in a quadruple-zeta one, in the DFT code, 2 runs (28 to 32 atoms): 56 to 113 s each on one H200.", "PBE0 single points without and with spin–orbit coupling, in the DFT code (28 atoms): 133 s on 8 vCPUs (AMD EPYC).", "PBE0 single points without and with spin–orbit coupling, in the DFT code (4 atoms): 18 s on 4 vCPUs (AMD EPYC).", "CCSD(T) in a triple-zeta basis, and MP2 in a quadruple-zeta one, in the DFT code, 2 runs (4 atoms): 28 to 47 s each on 4 vCPUs (AMD EPYC, Intel Xeon).", "PBE0-D3(BJ) single points of the two unrelaxed fragments, in the DFT code (28 atoms): 57 s on 8 vCPUs (AMD EPYC)."]}